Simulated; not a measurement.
{"formula": "Cs2Ce2SnSe6", "space_group": "C2/m", "property": "Mössbauer parameters", "of": {"nucleus": "119Sn"}, "method": {"name": "r²SCAN+rVV10", "program": "dft", "known_error": "In our tests its isomer shifts missed 27 measured ones by 0.12 mm/s on average, and its splittings were typically a quarter off, and too large for tin(II)."}, "notes": ["The parameters are for atoms at rest. Velocities are for the γ ray of 23.87 keV. The splitting has the sign of eQVzz, for the excited level's tabulated quadrupole moment Q of −132 mb (Stone, IAEA, INDC(NDS)-0833, 2021).", "The isomer shift is against CaSnO₃ or SnO₂, from the density at the nucleus by a straight line that is fitted to the measured shifts of 27 sites. How well it ranks similar crystals hasn't been tested.", "Spin–orbit coupling is left out, which can move the gradients at and beside Ce and Sn. In our tests it moved some heavy elements' by next to nothing, and Bi's in Bi₂Se₃ by over half.", "The remaining notes are on the crystal's structure and ground state.", "r²SCAN leaves the 4f electron of trivalent Ce at the Fermi level, which can make an insulator a metal. A partly filled 4f shell has several states in r²SCAN, and a calculation can end in one that is up to 0.1 eV per atom above the lowest."], "caution": "The crystal's structure or ground state is in some doubt; see the notes after the results.", "structure": {"cell": {"a": 7.39, "b": 12.797, "c": 8.677, "beta": 105.56}, "sites": [["Cs", "4g", 0, 0.161, 0], ["Ce", "4h", 0, 0.3337, 0.5], ["Sn", "2c", 0, 0, 0.5], ["Se", "4i", 0.2876, 0, 0.3161], ["Se", "8j", 0.2304, 0.1728, 0.6831]], "relaxed_in": "r²SCAN+rVV10", "starting_structure": "a calculated one from the Alexandria database"}, "values": {"sites": {"Sn": {"isomer_shift_mm_per_s": 3.7, "quadrupole_splitting_mm_per_s": 0.12, "Vzz_1e21_V_per_m2": -1.47, "asymmetry": 0.35, "Vzz_axis": "at 32° to its shortest bond (to Se)"}}}, "ground_state": {"method": "r²SCAN+rVV10", "program": "dft", "energy_above_hull_meV_per_atom": 75, "magnetic_order": "none"}, "notes_on_the_results": {"notes": ["By Löwdin's projections, Sn's valence shell holds 1.86 s and 1.68 p electrons, of which the p orbital along the axis of Vzz holds 0.57 electrons, and the two across it 0.56 each on average. These counts move charge from anions to cations, so they compare only between sites with like neighbours, and to about 0.03 electron. In our tests an imbalance of under 0.2 electron followed the gradient poorly. In a few test crystals an s electron was worth about +3.6 mm/s of shift, and a p electron −0.4.", "The remaining notes are on the crystal's structure and ground state.", "In r²SCAN+rVV10, a gap as narrow as this crystal's is often half the real one, or less.", "Its Ce comes out tetravalent, with no moment, which is doubtful in a compound without N, O, F or Cl: in our tests Ce was trivalent in all 30 such compounds that had a gap and a measured structure, though most of their formulas ask for that. So the real crystal, if it exists, may have moments on Ce, and then a narrower gap or none, whatever the method's usual error."]}, "run_times": {"this_property": ["r²SCAN+rVV10 single point with electric field gradients (11 atoms, 100 k-points): 24 s on 16 vCPUs (AMD EPYC).", "r²SCAN+rVV10 single point (11 atoms, 100 k-points): 23 s on 16 vCPUs (AMD EPYC).", "Together these used 13 vCPU-minutes."]}}